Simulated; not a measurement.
{"material": "P6₃/mcm Hf₅Al₃N(10-10) on Pm-3n V₃Si(110)", "family": "joints between two conductors", "design": {"substrate": "V3Si", "film": "Hf5Al3N", "fit": 1}, "method": "One abrupt interface between two stoichiometric slabs in vacuum, at 0 K, with the film strained to the substrate. Indices are on the axes of each space group's standard setting. Each crystal was relaxed beforehand in r²SCAN+rVV10 in VASP. The learned potential PET-MAD ranked its faces and endings, and with D3 chose the arrangement, and but for magnetic metals and some other magnets set the film's thinning and inner displacements and each slab's far face, which DFT holds as they are. r²SCAN+rVV10 in our DFT code (PAW, 480 eV, dipole correction) relaxed up to 6 Å on each side of the interface, and the same atoms of each slab alone, for up to three pairs of endings. The values are those of the pair with the highest work of separation less the cost of its two cuts, which is the potential's less what the bare slabs gain in DFT.", "check_against_measurements": {"summary": "The works were compared with published values for 30 pairs. The 6 pairs of solid elements, whose values rest on estimated surface energies, were 0.27 J/m² off (root mean square), but the 24 of a metal on a carbide, nitride or boride, mostly measured as liquid drops and then raised by 28% (the median by which the solid metals' calculated surface energies exceed their liquids' measured surface tensions), were 1.3 J/m² too high on average, and their differences hardly beat predicting none (1.15 against 1.26 J/m²). The work functions of 41 faces, nearly all of elements, were 0.31 eV off, and 0.11 eV too low on average. Works between other compounds, and the distance, are unchecked. About a fifth of the library was added after this comparison: most of its magnets, ordered alloys and semimetals, every crystal of over 24 atoms, and those with Pr, Nd or a noble gas.", "properties": {"work of separation": {"bar": "missed, with an error in a change of 1.18 J/m², against a bar of 0.45 and 1.44 for predicting no change", "least_change_taken_as_resolved": "1.45 J/m²"}, "contact potential": {"bar": "missed, with an error in a change of 0.41 eV, against a bar of 0.30 and 0.82 for predicting no change", "least_change_taken_as_resolved": "0.45 eV"}}}, "warnings": ["V₃Si is taken to have no magnetic order, and so has no spin here, whether or not r²SCAN would give it a moment.", "Nothing tests how far the two crystals would react in time, or whether this interface could be grown. Other faces, endings or oxygen contents can give very different values."], "caution": "Some of these results are doubtful; see the notes after them.", "substrate": {"formula": "V3Si", "space_group": "Pm-3n", "lattice_lengths_A": [4.673, 4.673, 4.673], "face": "(110)", "cells_in_the_ending": 1, "outer_planes_before_relaxing": "V₂, V₂ at 0.8 Å, V₂ at 1.7 Å, Si₂ at 2.5 Å", "on_the_relaxed_bare_face": "each element's outermost atom lies at a depth of 0.0 Å for V and 2.4 Å for Si", "bare_work_function_eV": 3.89}, "film": {"formula": "Hf5Al3N", "space_group": "P6_3/mcm", "lattice_lengths_A": [8.031, 8.031, 5.629], "face": "(10-10)", "cells_in_the_ending": 1, "outer_planes_before_relaxing": "Al₂, Hf₂ at 0.5 Å, Hf₂ at 1.2 Å, Hf₂Al₂N₂ at 2.8 Å", "on_the_relaxed_bare_face": "each element's outermost atom lies at a depth of 0.0 Å for Al, 0.6 Å for Hf and 2.9 Å for N", "note": "The lattice lengths are the unstrained crystal's, and the bare levels the strained film's.", "bare_work_function_eV": 4.72}, "fit": "2 cells of Hf₅Al₃N(10-10) on 3 of V₃Si(110), with [1-210] along [1-11], in 92.7 Å² and 168 atoms; the film is strained by +1.7% and +0.8% in the plane and −0.6% along its normal", "values": {"work_of_separation_J_per_m2": 4.12, "shortest_distance_across_A": 2.49, "contact_potential_eV": 0.83}, "standard_errors": {"work_of_separation_J_per_m2": 0.02, "contact_potential_eV": 0.4, "shortest_distance_across_A": 0.07}, "definitions": {"work_of_separation_J_per_m2": "The energy to part the interface into two relaxed slabs, with the film still strained.", "shortest_distance_across_A": "The shortest distance between an atom of the substrate and one of the film.", "contact_potential_eV": "The film's work function less the substrate's, on the bare faces that join.", "standard_errors": "Rough allowances for tied endings, a field in a slab, charge in r²SCAN's bands or a semimetal's gap on the k-mesh. They aren't statistical, and leave out the method's own error."}, "search": ["the learned potential PET-MAD, with D3's dispersion, relaxed 30 placings of 3 pairs of endings, and has a work of separation of 4.68 J/m² for this one", "V₃Si ends, before relaxing and in one cell of its face, in V₂, V₂ at 0.8 Å, V₂ at 1.7 Å, Si₂ at 2.5 Å", "Hf₅Al₃N ends, before relaxing and in one cell of its face, in Al₂, Hf₂ at 0.5 Å, Hf₂ at 1.2 Å, Hf₂Al₂N₂ at 2.8 Å"], "other_endings": ["in the same DFT with V₃Si ending in Si, V₂ at 0.8 Å, V₂ at 1.7 Å, V₂ at 2.5 Å (the cut goes through a plane of Si₂, and leaves it partly filled, with Si), which ranks 0.06 J/m² behind: contact potential +0.02 eV and work of separation 4.07 J/m², with a bare work function of 4.70 eV for V₃Si and Al–V nearest across (its joined cell's furthest atom, of Al, moved 0.73 Å)", "in the same DFT with V₃Si ending in Si₂, V₂ at 0.8 Å, V₂ at 1.7 Å, V₂ at 2.5 Å, which ranks 0.71 J/m² behind: contact potential −0.23 eV and work of separation 3.42 J/m², with a bare work function of 4.95 eV for V₃Si and Al–Si nearest across (its joined cell's furthest atom, of Si, moved 0.53 Å)", "another pair of endings ties with the first, in this ranking or in the potential's alone, so its values could have come first"], "bonding": "shortest distance across 2.49 Å (Al–V, the film's atom first); contacts within 1.17 times their covalent radii and 0.7 Å of both atoms' shortest: Al–V 22.7 per nm² at 2.49–3.04 Å, Hf–V 21.6 per nm² at 2.51–3.25 Å", "structure": {"cell_A": [[4.673, 6.609, 0.0], [-9.347, 6.609, 0.0], [0.0, 0.0, 40.32]], "symbols": "Si Si V V V V V V Si Si V V V V V V Si Si V V V V V V Si Si V V V V V V Si Si V V V V V V Si Si V V V V V V Si Si V V V V V V Si Si V V V V V V Si Si V V V V V V Si Si V V V V V V Si Si V V V V V V Si Si V V V V V V Al Al Hf Hf Hf Hf Hf Hf Al Al N N Hf Hf Hf Hf Al Al Al Al Hf Hf Hf Hf Hf Hf Al Al N N Hf Hf Hf Hf Al Al Al Al Hf Hf Hf Hf Hf Hf Al Al N N Hf Hf Hf Hf Al Al Al Al Hf Hf Hf Hf Hf Hf Al Al N N Hf Hf Hf Hf Al Al", "substrate_atoms": 96, "positions_from_the_learned_potential_A": [[-4.67, 6.54, 7.2], [-2.33, 9.98, 7.2], [-7.01, 5.86, 7.75], [-4.67, 10.65, 7.75], [-3.51, 8.26, 8.66], [-1.17, 8.26, 8.66], [-2.34, 10.82, 9.5], [-4.67, 12.3, 9.5], [-4.67, 9.9, 10.27], [-2.34, 6.62, 10.27], [-2.34, 9.08, 11.09], [-4.67, 7.44, 11.09], [-3.5, 11.56, 11.92], [-5.84, 4.96, 11.92], [-2.34, 7.44, 12.74], [-4.67, 9.09, 12.74], [-4.67, 6.61, 13.57], [-2.34, 9.91, 13.57], [-7.01, 5.77, 14.36], [-4.67, 10.75, 14.35], [-3.49, 8.25, 15.17], [-1.16, 8.25, 15.19], [-2.32, 10.76, 16.01], [-4.66, 12.43, 16.04], [-4.67, 9.91, 16.79], [-2.32, 6.54, 16.81], [-2.41, 8.97, 17.53], [-4.67, 7.46, 17.73], [-3.45, 11.6, 18.44], [-5.77, 5.1, 18.42], [-2.24, 7.21, 19.24], [-4.43, 9.11, 19.28], [-4.67, 13.15, 7.2], [2.34, 3.37, 7.2], [2.34, 5.86, 7.75], [0.0, 4.04, 7.75], [-8.18, 8.26, 8.66], [-5.84, 8.26, 8.66], [2.34, 4.22, 9.5], [-0.0, 5.69, 9.5], [-0.0, 3.29, 10.27], [-7.01, 6.62, 10.27], [-7.01, 9.08, 11.09], [-0.0, 0.83, 11.09], [1.17, 4.96, 11.92], [-5.84, 11.57, 11.92], [-7.01, 7.44, 12.74], [0.0, 2.48, 12.74], [0.0, 0.0, 13.57], [2.34, 3.3, 13.57], [2.34, 5.79, 14.37], [-0.01, 4.13, 14.39], [1.15, 1.67, 15.19], [-5.84, 8.27, 15.17], [2.32, 4.15, 16.01], [0.01, 5.81, 16.04], [-0.04, 3.34, 16.86], [-7.01, 6.62, 16.77], [-7.03, 9.05, 17.52], [0.05, 0.93, 17.76], [1.08, 5.12, 18.47], [-5.84, 11.52, 18.26], [-6.82, 7.32, 19.2], [-0.08, 2.76, 19.33], [0.0, 6.54, 7.2], [-2.33, 3.37, 7.2], [-2.34, 5.86, 7.75], [-4.67, 4.04, 7.75], [1.17, 8.26, 8.66], [-1.17, 1.65, 8.66], [-2.34, 4.22, 9.5], [-4.67, 5.69, 9.5], [-0.0, 9.9, 10.27], [2.33, 6.62, 10.27], [-2.34, 2.47, 11.09], [-0.0, 7.44, 11.09], [-3.5, 4.96, 11.92], [-1.17, 4.96, 11.92], [2.34, 7.44, 12.74], [0.0, 9.09, 12.74], [0.0, 6.61, 13.57], [-2.34, 3.3, 13.57], [-2.33, 5.76, 14.38], [-4.67, 4.13, 14.38], [1.17, 8.27, 15.23], [-1.17, 1.67, 15.22], [-2.35, 4.07, 16.08], [-4.65, 5.78, 16.02], [-0.01, 9.91, 16.85], [2.34, 6.66, 16.82], [-2.39, 2.41, 17.92], [-0.01, 7.51, 17.69], [-3.41, 4.84, 18.49], [-1.17, 4.98, 18.64], [2.8, 6.85, 19.33], [-0.99, 9.4, 19.26], [-2.33, 4.15, 33.12], [2.84, 6.5, 33.12], [-6.73, 10.28, 32.51], [0.26, 5.31, 32.52], [-0.37, 1.92, 31.75], [0.91, 8.7, 31.75], [-2.17, 4.33, 30.25], [2.72, 6.29, 30.26], [-0.43, 6.79, 30.22], [0.98, 3.83, 30.22], [-9.08, 6.96, 30.22], [-2.06, 2.01, 30.22], [0.93, 8.71, 28.65], [-0.38, 1.91, 28.66], [-6.74, 10.27, 27.93], [0.27, 5.31, 27.93], [2.83, 6.45, 27.44], [-2.29, 4.18, 27.44], [0.05, 7.48, 26.12], [0.49, 3.14, 26.12], [-9.07, 6.96, 25.63], [-2.06, 2.01, 25.63], [1.97, 5.24, 24.85], [-1.39, 5.41, 24.85], [0.17, 7.62, 23.25], [0.4, 3.0, 23.26], [-2.74, 3.45, 23.38], [3.34, 7.18, 23.27], [2.59, 3.66, 23.39], [0.24, 5.28, 23.25], [-1.54, 5.42, 21.69], [1.89, 5.3, 21.73], [0.43, 0.64, 20.97], [-2.14, 2.19, 20.97], [-7.04, 9.87, 19.87], [0.2, 7.19, 20.28], [-7.0, 7.45, 33.12], [-1.83, 9.81, 33.12], [-2.06, 6.98, 32.51], [-4.41, 8.61, 32.52], [-5.05, 5.23, 31.75], [-3.76, 12.01, 31.75], [-6.85, 7.63, 30.25], [-1.95, 9.59, 30.26], [-5.1, 10.09, 30.22], [-3.7, 7.14, 30.22], [-4.4, 3.66, 30.22], [-6.74, 5.31, 30.22], [-3.75, 12.01, 28.65], [-5.05, 5.22, 28.66], [-2.06, 6.96, 27.93], [-4.4, 8.61, 27.93], [-1.84, 9.75, 27.44], [-6.96, 7.48, 27.44], [-4.62, 10.79, 26.12], [-4.18, 6.45, 26.12], [-4.4, 3.66, 25.63], [-6.74, 5.31, 25.63], [-2.7, 8.51, 24.9], [-6.09, 8.7, 24.96], [-4.52, 10.97, 23.4], [-4.29, 6.28, 23.34], [-7.47, 6.78, 23.36], [-1.34, 10.43, 23.38], [-2.07, 6.96, 23.27], [-4.36, 8.64, 23.42], [-5.99, 8.67, 21.97], [-2.71, 8.55, 21.78], [-4.31, 3.9, 21.17], [-6.84, 5.15, 21.07], [-4.5, 6.67, 20.39], [-4.88, 11.16, 20.68]], "relaxed_positions_A": [[-4.67, 6.54, 7.2], [-2.33, 9.98, 7.2], [-7.01, 5.86, 7.75], [-4.67, 10.65, 7.75], [-3.51, 8.26, 8.66], [-1.17, 8.26, 8.66], [-2.34, 10.82, 9.5], [-4.67, 12.3, 9.5], [-4.67, 9.9, 10.27], [-2.34, 6.62, 10.27], [-2.34, 9.08, 11.09], [-4.67, 7.44, 11.09], [-3.5, 11.56, 11.92], [-5.84, 4.96, 11.92], [-2.34, 7.44, 12.74], [-4.67, 9.09, 12.74], [-4.67, 6.61, 13.57], [-2.34, 9.91, 13.57], [-7.01, 5.77, 14.37], [-4.67, 10.74, 14.38], [-3.48, 8.26, 15.2], [-1.15, 8.26, 15.22], [-2.33, 10.75, 16.03], [-4.67, 12.41, 16.05], [-4.67, 9.89, 16.81], [-2.31, 6.57, 16.83], [-2.38, 9.02, 17.65], [-4.64, 7.46, 17.74], [-3.44, 11.61, 18.47], [-5.77, 5.08, 18.43], [-2.23, 7.19, 19.26], [-4.56, 9.11, 19.29], [-4.67, 13.15, 7.2], [2.34, 3.37, 7.2], [2.34, 5.86, 7.75], [0.0, 4.04, 7.75], [-8.18, 8.26, 8.66], [-5.84, 8.26, 8.66], [2.34, 4.22, 9.5], [-0.0, 5.69, 9.5], [-0.0, 3.29, 10.27], [-7.01, 6.62, 10.27], [-7.01, 9.08, 11.09], [-0.0, 0.83, 11.09], [1.17, 4.96, 11.92], [-5.84, 11.57, 11.92], [-7.01, 7.44, 12.74], [0.0, 2.48, 12.74], [0.0, 0.0, 13.57], [2.34, 3.3, 13.57], [2.33, 5.78, 14.36], [0.0, 4.14, 14.39], [1.15, 1.65, 15.21], [-5.84, 8.27, 15.19], [2.34, 4.14, 16.05], [-0.02, 5.79, 16.05], [-0.03, 3.33, 16.83], [-7.0, 6.61, 16.78], [-7.04, 9.04, 17.59], [0.02, 0.91, 17.74], [1.07, 5.12, 18.46], [-5.83, 11.55, 18.31], [-6.8, 7.35, 19.22], [-0.21, 2.75, 19.31], [0.0, 6.54, 7.2], [-2.33, 3.37, 7.2], [-2.34, 5.86, 7.75], [-4.67, 4.04, 7.75], [1.17, 8.26, 8.66], [-1.17, 1.65, 8.66], [-2.34, 4.22, 9.5], [-4.67, 5.69, 9.5], [-0.0, 9.9, 10.27], [2.33, 6.62, 10.27], [-2.34, 2.47, 11.09], [-0.0, 7.44, 11.09], [-3.5, 4.96, 11.92], [-1.17, 4.96, 11.92], [2.34, 7.44, 12.74], [0.0, 9.09, 12.74], [0.0, 6.61, 13.57], [-2.34, 3.3, 13.57], [-2.33, 5.77, 14.4], [-4.67, 4.13, 14.4], [1.17, 8.28, 15.23], [-1.18, 1.66, 15.22], [-2.35, 4.11, 16.08], [-4.65, 5.77, 16.05], [-0.0, 9.91, 16.85], [2.34, 6.64, 16.79], [-2.34, 2.38, 17.85], [0.02, 7.51, 17.76], [-3.43, 4.84, 18.55], [-1.19, 4.94, 18.6], [2.67, 6.94, 19.31], [-0.78, 9.35, 19.33], [-2.37, 4.19, 33.18], [2.8, 6.55, 33.18], [-6.77, 10.33, 32.57], [0.22, 5.35, 32.57], [-0.42, 1.97, 31.8], [0.87, 8.75, 31.8], [-2.22, 4.37, 30.31], [2.68, 6.33, 30.31], [-0.47, 6.83, 30.28], [0.94, 3.88, 30.28], [-9.12, 7.01, 30.27], [-2.11, 2.05, 30.27], [0.88, 8.76, 28.71], [-0.42, 1.96, 28.71], [-6.78, 10.31, 27.99], [0.23, 5.36, 27.98], [2.79, 6.49, 27.49], [-2.33, 4.23, 27.49], [0.01, 7.53, 26.18], [0.45, 3.19, 26.18], [-9.11, 7.01, 25.68], [-2.11, 2.05, 25.69], [1.94, 5.28, 24.92], [-1.42, 5.45, 24.91], [0.12, 7.66, 23.29], [0.34, 3.04, 23.31], [-2.75, 3.46, 23.44], [3.3, 7.25, 23.31], [2.56, 3.7, 23.42], [0.21, 5.3, 23.27], [-1.64, 5.49, 21.75], [1.92, 5.3, 21.84], [0.33, 0.65, 20.92], [-2.31, 2.21, 20.94], [-7.15, 9.89, 19.93], [0.17, 7.07, 20.3], [-7.05, 7.5, 33.18], [-1.87, 9.86, 33.18], [-2.1, 7.02, 32.57], [-4.45, 8.66, 32.57], [-5.09, 5.28, 31.8], [-3.8, 12.05, 31.8], [-6.89, 7.68, 30.31], [-2.0, 9.64, 30.31], [-5.14, 10.14, 30.28], [-3.74, 7.18, 30.28], [-4.44, 3.7, 30.27], [-6.78, 5.36, 30.27], [-3.79, 12.06, 28.71], [-5.09, 5.26, 28.71], [-2.11, 7.01, 27.99], [-4.44, 8.66, 27.98], [-1.88, 9.8, 27.49], [-7.0, 7.53, 27.49], [-4.67, 10.83, 26.18], [-4.22, 6.49, 26.18], [-4.44, 3.71, 25.68], [-6.78, 5.36, 25.69], [-2.74, 8.55, 24.95], [-6.15, 8.74, 25.0], [-4.53, 11.0, 23.45], [-4.33, 6.32, 23.4], [-7.56, 6.83, 23.38], [-1.43, 10.5, 23.44], [-2.09, 7.02, 23.31], [-4.4, 8.66, 23.44], [-6.02, 8.69, 22.01], [-2.78, 8.61, 21.8], [-4.33, 4.04, 21.3], [-6.85, 5.22, 21.1], [-4.49, 6.72, 20.41], [-4.88, 11.14, 20.74]], "largest_force_eV_per_A": 0.028}, "notes_on_the_results": {"warnings": ["The joined cell has rearranged, moving an atom of Al in Hf₅Al₃N by 1.9 Å, and another search could end elsewhere.", "The crystals have begun to react or mix, and the values include that. These atoms have lost at least half of their shortest bonds to their own crystal, and are bonded to the other: 1 Al of Hf₅Al₃N (from Hf to V)."]}, "run_times": ["structure search with the learned potential PET-MAD and D3 (168 atoms): 375 s on 16 vCPUs (AMD EPYC).", "r²SCAN+rVV10 relaxation of a slab in our DFT code, 7 runs (72 to 168 atoms): 56 to 839 s each on 16 vCPUs (AMD EPYC, Intel Xeon).", "r²SCAN+rVV10 single point of a slab in our DFT code, 3 runs (168 atoms): 293 to 497 s each on 60 vCPUs (Intel Xeon).", "r²SCAN+rVV10 single point of a slab in our DFT code, 4 runs (72 to 96 atoms): 132 to 175 s each on 16 vCPUs (AMD EPYC)."]}